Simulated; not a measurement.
{"formula": "AgZnAlF6", "space_group": "P-31c", "property": "point defect", "of": {"defect": "Pm on Ag's site"}, "method": {"name": "DD-RSH-CAM supercell at one k-point, with the atoms held where r²SCAN left them after a search in PBEsol, and corrected for its size, with the 4f electrons of Pm held in the core, as many as Pm³⁺ has", "program": "VASP 6.6.1, with our DFT code for the band gap and the permittivities, and pydefect 0.10.1 for the correction", "known_error": "This sort of defect wasn't checked systematically, but donors' levels deeper than 0.1 eV were 0.4 eV from measured ones on average, and anion vacancies' 0.2 eV; any level at which the 4f shell of Pm gains or loses an electron is missing, and so is any charge that needs one."}, "notes": ["Charges from +2 to 0 were calculated, in a supercell of 72 atoms whose images lie 10.2 Å apart. There, at one mean-value k-point, away from Γ, VASP relaxed nine defect structures with PBEsol, and then, with r²SCAN, the best at each charge that the defect held. A relaxation stops, often at its first step in the second functional, once it is predicted to gain under 4 meV more in the first or 8 meV in the second, and that gain is counted. One that runs out of steps may have up to 50 meV left. The size correction (after Kumagai and Oba) uses a static permittivity of 5.9 to 6.0 by axis.", "The 4f electrons of Pm are held in the core, so any band edge, level or trapping that they would bring is left out.", "Only the nearest neighbours are listed, so longer bonds may be left out.", "In our tests on seven alkali halides, DD-RSH-CAM's gap was within 0.45 eV of the measured one in five, and 0.8 and 1.3 eV too wide in the two fluorides. So this gap may be too wide, and levels may lie nearer one edge or both than is given.", "The remaining notes are on the crystal's structure and ground state.", "r²SCAN puts Cu's and Ag's filled d levels too high, so such a compound's gap is typically 1 to 2 eV too narrow, and can close."], "caution": "Some of these results are doubtful; see the notes after them.", "structure": {"cell": {"a": 5.159, "c": 10.248}, "sites": [["Ag", "2b", 0, 0, 0], ["Zn", "2c", "1/3", "2/3", 0.25], ["Al", "2d", "2/3", "1/3", 0.25], ["F", "12i", 0.0313, 0.3894, 0.6501]], "relaxed_in": "r²SCAN", "starting_structure": "a calculated one from the Alexandria database"}, "values": {"host_band_gap_eV": 8.69, "stable_charges": [2, 1, 0], "further_charges_may_be_stable": true, "transition_levels": [{"charges": "+2/+1", "above_valence_band_eV": 7.35, "below_conduction_band_eV": 1.33}, {"charges": "+1/0", "above_valence_band_eV": null, "below_conduction_band_eV": null}]}, "ground_state": {"method": "r²SCAN", "program": "our DFT code", "energy_above_hull_meV_per_atom": 32, "magnetic_order": "none"}, "notes_on_the_results": {"notes": ["VASP then ran DD-RSH-CAM on two of the defect's structures and on the perfect cell, with the atoms held. Those are the states that were stable in r²SCAN or might become so, and the hybrid hasn't tested any other charge. The valence-band top is the perfect cell's highest level, moved by r²SCAN's step from its k-point to the true top, and the gap of 8.7 eV is DD-RSH-CAM's by our DFT code. DD-RSH-CAM's share of exact exchange falls from 100% at short range to 45% at long range, which is the inverse of the crystal's electronic permittivity, and is half way between at 0.3 Å.", "As the Fermi level rises through the gap, the defect's charge goes from +2 to +1, then 0. (+2/+1) lies 7.35 eV above the valence-band top and 1.33 eV below the conduction-band bottom. (+1/0) isn't settled: at a charge of 0, a further electron may well be held like the one before it, but this method can't show by how much. It isn't known whether the defect can turn negative.", "Counting from the valence-band top, the study from r²SCAN's energies, in HSE06's gap of 4.6 eV, has (+2/+1) at 3.87 eV; (+1/0) not settled. That puts (+2/+1) 0.78 eV below HSE06's conduction-band bottom. That study's energy at a charge of +1 isn't plain r²SCAN's, whose self-interaction tends to spread a carrier. The trapped electron's energy is taken from its orbital, as calculated in the same structure without that carrier.", "At a charge of +2, it has 6 F at 2.31 Å, where Ag had 6 F at 2.47 Å. At a charge of +1, with one unpaired electron and 96% of the atoms' spin on one Pm, it has 6 F at 2.38 to 2.47 Å, where Ag had 6 F at 2.47 Å.", "At a charge of +2, DD-RSH-CAM leaves a force of 0.8 eV/Å, net of any in the perfect cell, on an atom, so that state might gain up to some tenths of an eV by relaxing. With self-interaction taken out, the study in r²SCAN traps an electron 0.78 eV from the conduction-band bottom, at a charge of +1. Methods can differ by half an eV or more on such a carrier, even on one structure."]}, "run_times": {"this_property": ["Our DFT code, r²SCAN DFPT permittivity and Born charges with their ground state (18 atoms, 48 k-points, further k-points of its own for the field's response): 20 s on 16 vCPUs (AMD EPYC).", "Our DFT code, RPA@r²SCAN dielectric matrix at one q-point with its ground state (18 atoms, 4 k-points, 986 empty bands, 150 eV screening cutoff): 27 s on 16 vCPUs (Intel Xeon).", "Our DFT code, DD-RSH-CAM single point (18 atoms, 32 k-points): 49 s on 16 vCPUs (Intel Xeon).", "Our DFT code, DD-RSH-CAM's screened stand-in single point with band energies (18 atoms, 32 k-points, bands at 2 k-points): 57 s on 16 vCPUs (Intel Xeon).", "Our DFT code, r²SCAN single point, 2 runs (18 atoms): 7 s (48 k-points) and 13 s (196 k-points) on 4 vCPUs (AMD EPYC).", "Our DFT code, HSE06 single point with band energies (18 atoms, 32 k-points, bands at 2 k-points): 34 s on 16 vCPUs (Intel Xeon).", "Our DFT code, r²SCAN single point with band energies (18 atoms, 108 k-points, bands at 4 k-points): 12 s on 4 vCPUs (AMD EPYC).", "Our DFT code, r²SCAN DFPT Γ-point phonons, permittivity and Born charges with their ground state (18 atoms, 48 k-points, further k-points of its own for the field's response): 45 s on 16 vCPUs (AMD EPYC).", "pydefect, finite-size charge corrections, 12 runs: 2 to 4 s each on 4 vCPUs (AMD EPYC), summing to 33 s.", "Its runs, timed or not, include those on the perfect crystal, and the semilocal search for the defect's structures."]}}